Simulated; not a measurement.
{"formula": "La2Fe2Al", "space_group": "P4/mbm", "property": "relaxed structure and formation energy", "method": {"name": "r²SCAN", "program": "dft", "known_error": "On magnetic metals in our tests, it missed measured formation enthalpies by 0.08 eV per atom and volumes by 2% on average. Its competing phases and elements may have used any of our builds. Put on one zero, their energies agreed within 0.13 meV per atom in nine of ten, but about one magnetic run in fifty ended in another state."}, "notes": ["The hull is built from a list of measured and predicted phases of these elements, in the same method. Most of those were relaxed by a learned potential and then loosely by DFT, which in a few left the potential's cell as it was.", "In our tests the cohesive energies of 22 transition metals missed by 0.4 eV per atom on average, and a compound carries its elements' errors in proportion.", "The states at the Fermi level are averaged over about 0.1 eV.", "The formation energy is relative to double hcp La, ferromagnetic bcc Fe and fcc Al.", "Our list of phases has no other structure of this formula, so none was compared.", "r²SCAN puts the magnetic metals Cr, Fe and Co too low in energy beside many of their compounds, so one that has been made can seem unstable, most of all where that element is among its competing phases. In our tests, the formation energies of CoSb, Co₂P, Zr₂Co, HfCo₂, FeGe, FeSi and Cr₃Si lay about 0.1 to 0.2 eV per atom above measured ones, but those of Pt's alloys with Cr or Fe (CrPt₃, FePt, FePt₃ and Fe₃Pt) lay about as far below.", "r²SCAN can give a metal moments that are too large, or that the real one lacks, and can choose the wrong order."], "caution": "Some of these results are doubtful; see the notes after them.", "values": {"formation_energy_eV_per_atom": 0.038, "energy_above_hull_meV_per_atom": 235, "cohesive_energy_eV_per_atom": 4.12, "band_gap_eV": 0.0, "states_at_fermi_level_per_eV_per_atom": 0.75, "unenhanced_sommerfeld_coefficient_mJ_per_K2_per_mol_of_atoms": 1.76, "density_g_per_cm3": 6.17, "volume_Å3_per_atom": 22.42, "magnetic_order": "ferromagnetic", "kind_of_order_is_decided_in_this_method": false, "net_moment_μB_per_formula_unit": 4.02, "dimensions_of_bonding": 3, "is_polar": false, "nearest_neighbours_Å": {"Fe–Fe": 2.35, "Fe–Al": 2.84, "La–Fe": 2.98}, "neighbours": {"La": "6 Fe (2 at 2.98 and 4 at 3.13 Å), 4 Al at 3.42 Å and 5 La (4 at 3.66 and 1 at 3.72 Å)", "Fe": "1 Fe at 2.35 Å, 2 Al at 2.84 Å and 6 La (2 at 2.98 and 4 at 3.13 Å)", "Al": "4 Fe at 2.84 Å and 8 La at 3.42 Å [cuboctahedron]"}, "lowest_mixture_of_other_formulas": [{"formula": "La3Al", "space_group": "P6_3/mmc", "share_of_atoms": 0.4, "formation_energy_eV_per_atom": -0.259, "structure_is_from": "the Materials Project"}, {"formula": "Fe", "share_of_atoms": 0.4}, {"formula": "LaAl", "space_group": "Cmcm", "share_of_atoms": 0.2, "formation_energy_eV_per_atom": -0.466, "structure_is_from": "the Materials Project"}], "energy_above_that_mixture_meV_per_atom": 235}, "structure": {"cell": {"a": 7.092, "c": 4.457}, "sites": [["La", "4g", 0.1857, 0.6857, 0], ["Fe", "4h", 0.383, 0.883, 0.5], ["Al", "2b", 0, 0, 0.5]], "relaxed_in": "r²SCAN", "before_relaxation": {"source": "a guess, made by putting other elements into a known structure and scaling its cell", "space_group": "P4/mbm", "cell": {"a": 7.542, "c": 3.828}, "sites": [["La", "4g", 0.1754, 0.6754, 0], ["Fe", "4h", 0.38, 0.88, 0.5], ["Al", "2b", 0, 0, 0.5]]}}, "notes_on_the_results": {"notes": ["DFT reaches this structure both by itself and after a learned potential has taken the relaxation's first steps. No distortion of lower symmetry was looked for, except any that an order of spins or orbitals brings, so the crystal may be unstable against one.", "The crystal's relaxation moved far from the starting structure.", "The magnetic order is undecided, since the lowest states are too close to rank with confidence."]}, "run_times": {"relaxation_and_ground_state": ["The learned potential PET-OMat, first guess at the structure, which DFT may not use (10 atoms): 11 s on 4 vCPUs (Intel Xeon).", "r²SCAN single point, 11 runs (10 atoms): from 11 s (192 k-points, light settings) to 61 s (216 k-points, spin-polarised, light settings) on 4 vCPUs (Intel Xeon), summing to 4.4 min.", "r²SCAN single point, 13 runs (spin-polarised): from 7 s (20 atoms, 96 k-points, light settings) to 28 s (40 atoms, 64 k-points, light settings) on 16 vCPUs, summing to 3.1 min.", "r²SCAN relaxation, 4 runs (spin-polarised): from 11 s (10 atoms, 180 k-points, 6 steps) to 26 s (20 atoms, 96 k-points, 5 steps) on 16 vCPUs, summing to 74 s.", "r²SCAN relaxation, 2 runs (10 atoms, 72 k-points, spin-polarised): 16 s (2 steps) and 35 s (8 steps) on 4 vCPUs (Intel Xeon).", "r²SCAN single point with band energies (10 atoms, 384 k-points, bands at 118 k-points, spin-polarised): 14 s on 16 vCPUs (AMD EPYC).", "Together these used 95 vCPU-minutes."]}}